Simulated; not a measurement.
{"formula": "VIrPt2", "space_group": "Ama2", "property": "magnetocrystalline anisotropy and orbital moments", "method": {"name": "r²SCAN with spin–orbit coupling, in the projected form, by second variation, summed by tetrahedra, without the spins' canting", "program": "dft", "known_error": "On 20 ferromagnetic metals in our tests, given their measured structures and orders, it had the measured easy direction for 16 and the anisotropy constant within a factor of two for 10, but another order can reverse its sign. r²SCAN has no unique form for spins that can tilt. On 60 random magnets with small cells, in the DFT code but with smearing, older PAW data and coarser k-meshes, the spin–orbit part in its multicollinear form, which we trust less, differed from the projected form's by a median of 21%, and had the other sign for 6."}, "notes": ["With so heavy an element, second variation can be a third off a self-consistent result.", "The anisotropy is for 0 K, and includes the dipolar energy. We haven't tested the orbital moments against measurements.", "An element's sites are numbered as they come in the structure.", "The remaining notes are on the crystal's structure and ground state.", "r²SCAN can give a metal moments that are too large, or that the real one lacks, and can choose the wrong order."], "caution": "The crystal's structure or ground state is in some doubt; see the notes after the results.", "structure": {"cell": {"a": 4.429, "b": 9.445, "c": 5.493}, "sites": [["V", "4b", 0.25, 0.1628, 0], ["Ir", "4b", 0.25, 0.4193, 0.2527], ["Pt", "4b", 0.25, 0.1681, 0.5063], ["Pt", "4b", 0.25, 0.4134, 0.7474]], "relaxed_in": "r²SCAN", "starting_structure": "a calculated one from the Open Quantum Materials Database"}, "values": {"anisotropy_constant_MJ_per_m3": 2.21, "anisotropy_energy_meV_per_magnetic_atom": 0.79, "easy_axis": "a", "hard_axis": "b", "direction_is_clear_of_the_k_point_error": true, "orbital_moments_μB": {"spins along a": {"V": 0.018, "Pt1": 0.002}, "spins along c": {"V": 0.035, "Pt1": -0.001}}}, "ground_state": {"method": "r²SCAN", "program": "dft", "energy_above_hull_meV_per_atom": 63, "magnetic_order": "antiferromagnetic", "kind_of_order_is_decided_in_this_method": false}, "notes_on_the_results": {"notes": ["In the calculated order, spins are opposed in all of the V–V pairs at 3.79 Å and in all at 3.89 Å. The real crystal's pattern can be another.", "Spin–orbit coupling is added to the collinear state by second variation. In r²SCAN the spin moments within atomic spheres are V ±0.84 μB.", "The easiest direction is a. Spins along c cost 0.79 meV per magnetic atom more, and along b, the hardest, 0.94. The barrier between the first two is K = 2.21 MJ/m³, to within about 0.16 from the k-points and how they are summed.", "In meV per magnetic atom, the energy along c less that along a is made of +0.75 from spin–orbit coupling in second variation with smearing, +0.04 from removing the smearing and +0.00 from the dipolar fields between the atoms (without a sample's shape). Half the change in each element's spin–orbit energy is V +0.05, Ir −0.30, Pt +0.92. That splits what two elements cause together equally between them, and would add up to the first part if second order were exact.", "Orbital moments are means over a site's atoms, projected on orthogonalised (Löwdin) atomic orbitals, in second variation, and positive where parallel to the atom's spin.", "The dipolar part is summed over the spin density of the run without spin–orbit coupling. It leaves out each atom's field on itself, taking an atom to be all the points that lie nearest to it.", "In its projected form, r²SCAN sees the spin density only along the direction that is being tested, so a tilt of the spins away from that direction has no exchange field. Symmetry lets the spins cant when they lie along some of these directions. The projected form leaves out the energy of that canting, which can exceed the whole anisotropy, and reverse its sign.", "The finest k-mesh has 11,907 points. The directions' energies are summed on it by tetrahedra, which have no smearing but converge more slowly with the k-mesh. The density, the spin and orbital moments and the elements' shares have a Gaussian smearing of 0.1 eV. The PAW data and the cutoff, of 627 eV, are the defaults of the DFT code.", "The remaining notes are on the crystal's structure and ground state.", "The magnetic order is undecided, since the lowest states are too close to rank with confidence."]}, "run_times": {"this_property": ["r²SCAN single point (8 atoms, 441 k-points, spin-polarised): 46 s on 8 vCPUs (Intel Xeon).", "NumPy and SciPy, dipolar sum over the spin density: 3 s on 8 vCPUs (Intel Xeon).", "r²SCAN single point with force-theorem magnetic anisotropy, continued from the converged state, 2 runs (8 atoms, 441 k-points, spin-polarised): 8.3 min (3,528-point k-mesh for the non-self-consistent bands) and 19 min (11,907-point k-mesh for the non-self-consistent bands) on 8 vCPUs (Intel Xeon).", "Together these used 3.8 vCPU-hours."]}}